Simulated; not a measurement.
{"formula": "Sc2Mg2InGa", "space_group": "P-6m2", "property": "optical response and colour of a metal", "method": {"name": "r²SCAN", "program": "dft", "known_error": "In our tests on 21 metals, its reflectance near 633 nm missed the measured one by 4 percentage points in the median, but by 19 to 28 in copper, TiN and AuAl₂, and in an earlier test by 38 in VN."}, "notes": ["The spectrum is that of independent particles, without local fields or spin–orbit coupling. The free electrons' damping isn't calculated, but taken as 0.1 eV. The transitions between bands are smeared by 0.1 eV, and their lifetimes, which would smooth peaks and dips, are left out.", "A reflectance is a flat surface's at normal incidence, and the colour is that of its mirror reflection in daylight. They and ε are means over polarisations. The film is free-standing and has that mean ε, and the sunlight is AM1.5G. The sphere is far smaller than the wavelength, and a value for a range is a mean over photon energy. The dip is the lowest clear local minimum from 390 to 750 nm, and its place is only rough.", "These are the figures of the magnetic order that is given, and can change much with that order. The plasma energy and colour can be far off if the moments are false.", "The lowest plasmon is taken as the first energy at which ε₁ rises through zero with an ε₂ under 2, or under 5 if that zero is sharp. The strongest peak of energy loss can lie far higher. Over 8 eV ε₁ often grazes zero, so the plasmon can be many eV wide, and another zero could have counted. Its energy hasn't been tested against measurement."], "caution": "The crystal's structure or ground state is in some doubt; see the notes after the results.", "values": {"unscreened_plasma_energy_of_free_electrons_eV": 3.43, "least_unscreened_plasma_energy_over_polarisations_eV": 3.32, "polarisation_of_plasmon_and_onset": "none, as they are those of the mean ε", "lowest_plasmon_eV": 12.89, "interband_onset_eV": null, "reflectance_percent": {"450 nm": 43, "550 nm": 42, "633 nm": 53, "650 nm": 55}, "permittivity_at_633_nm": {"ε1": -3.0, "ε2": 15}, "dip_in_reflectance": {"wavelength_nm": 500, "reflectance_percent": 39}, "interband_ε2": {"0.5 eV": 41, "0.75 eV": 35, "1 eV": 38, "1.25 eV": 23, "1.5 eV": 24, "2 eV": 14, "3 eV": 15, "5 eV": 6.9}, "plasmonic_quality_−ε1/ε2_at_633_nm": 0.2, "colour_CIELAB": {"L*": 72, "a*": 8, "b*": 2, "C*": 8}, "sunlight_absorbed_by_an_opaque_piece_percent": 46, "daylight_through_a_10_nm_film_percent": 35, "width_of_hyperbolic_range_eV": 0.0, "absorption_of_a_small_sphere_in_water_um2_per_um3": {"400 to 700 nm": 16, "700 to 1350 nm": 5.6}, "mean_interband_ε2_from_800_to_2500_nm": 32}, "structure": {"cell": {"a": 4.715, "c": 6.527}, "sites": [["Sc", "2g", 0, 0, 0.2449], ["Mg", "1c", "1/3", "2/3", 0], ["Mg", "1f", "2/3", "1/3", 0.5], ["In", "1d", "1/3", "2/3", 0.5], ["Ga", "1e", "2/3", "1/3", 0]], "relaxed_in": "r²SCAN", "starting_structure": "a calculated one from the Open Quantum Materials Database"}, "ground_state": {"method": "r²SCAN", "program": "dft", "energy_above_hull_meV_per_atom": 47, "magnetic_order": "ferromagnetic", "kind_of_order_is_decided_in_this_method": false}, "notes_on_the_results": {"notes": ["The free electrons' plasma energy is 3.43 eV (3.5 across c and 3.3 along c). The mean ε₁ first rises through zero at 0.65 eV, but with an ε₂ of 34 that is too damped to count as a plasmon. The lowest zero that is sharp, or has little loss, is the plasmon at 12.89 eV.", "Up to 8 eV, the mean ε₂ of the transitions between bands has local peaks of 45 at 0.9 eV and 18 at 4.1 eV. It is already over 1 at 0.3 eV, the lowest energy that is looked at, so no onset is given. A clear window, in which it stays under 1 just above the plasmon, is looked for only where the plasmon lies under 5 eV.", "At 633 nm, depending on the polarisation, it reflects 54% across c and 50% along c, a contrast of 4 points.", "Between 0.5 and 5 eV, a small sphere of it in water absorbs with its most prominent peak at 2.20 eV, where its cross-section for each volume is 18 μm² per μm³ and ε is 1.0 + 8.6i for the polarisation that absorbs most. By 5 eV that cross-section has risen further, to 64. The sphere's plasmon needs ε₁ near −3.5 and a small ε₂.", "From 3.27 eV to 4.04 eV, ε₁ is negative for one polarisation and positive for another, and that is the widest of several such stretches. But to count as hyperbolic it has to be larger in size than ε₂ in both, and no such range is 0.05 eV wide. Within that stretch it comes nearest at 3.78 eV, where ε is −1.3 + 14i across c and 1.4 + 13i along c.", "The remaining notes are on the crystal's structure and ground state.", "The magnetic order is undecided, since the lowest states are too close to rank with confidence. DFT often gives a metal weak moments that the real one lacks, so this one's may not be real."]}, "run_times": {"this_property": ["r²SCAN single point with independent-particle optics (6 atoms, 968 k-points, 82 bands, k·p interpolation between the k-points, spin-polarised): 1.9 min on 4 vCPUs (AMD EPYC)."]}}